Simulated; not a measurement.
{"formula": "K2O", "space_group": "Fm-3m", "property": "phonon spectrum", "method": {"name": "harmonic phonons by finite displacements in r²SCAN", "program": "The DFT code for the forces and phonopy 4.13 for the interpolation, with our own scripts for the force constants and sums", "known_error": "In our tests of r²SCAN on insulators without moments, the highest optical frequency at Γ, without any longitudinal shift, was typically 1.3% from the measured one (91 crystals) and the entropy at 298 K 1.2% (62), with nine in ten within about 6 and 4%, but one soft polar mode was 30% too low."}, "notes": ["The force constants are from frozen waves at 11 distinct wavevectors, on a superlattice that is at least 22 Å across.", "The LO–TO splitting is from Born charges and ε∞ found by perturbation theory with r²SCAN.", "The optical frequencies at Γ are without the shift of the longitudinal modes.", "The sums over the modes are given whether or not the crystal survives to each temperature, and leave out anharmonicity and thermal expansion.", "An instability between the calculated wavevectors could be missed, as could a weak one to a uniform strain.", "The Debye temperature is that of a Debye spectrum with the same mean frequency, and can lie far from the usual one, which rests on the sound waves.", "The dispersion's lines are in the reciprocal axes of the conventional cell, and run from Γ up to the wave that doubles the primitive cell. A point with * is interpolated, which is least sure for the lowest branches, and can make a real mode imaginary. At ζ = 0 the longitudinal modes have their shift for that direction.", "The remaining notes are on the crystal's structure and ground state.", "The gap in r²SCAN is typically 20 to 30% too narrow, by our tests."], "values": {"has_imaginary_modes": false, "highest_frequency_cm-1": 354, "optical_frequencies_at_gamma_cm-1": [157, 157, 157, 215, 215, 215], "highest_longitudinal_frequency_at_gamma_cm-1": 354, "frequencies_at_zone_boundary_cm-1": {"X": [61, 79, 79, 163, 163, 203, 203, 209, 312], "L": [104, 104, 133, 133, 147, 167, 205, 205, 307]}, "dispersion_cm-1": {"(ζ, 0, 0)": {"ζ = 0": [0, 0, 0, 157, 157, 157, 215, 215, 354], "ζ = 1/4*": [26, 26, 68, 148, 159, 159, 213, 213, 350], "ζ = 1/2": [51, 51, 121, 132, 164, 164, 207, 207, 340], "ζ = 3/4*": [71, 71, 84, 164, 164, 184, 204, 204, 324], "ζ = 1": [61, 79, 79, 163, 163, 203, 203, 209, 312]}, "(ζ, ζ, 0)": {"ζ = 0": [0, 0, 0, 157, 157, 157, 215, 215, 354], "ζ = 1/4": [39, 60, 82, 148, 153, 163, 212, 212, 342], "ζ = 1/2": [67, 112, 124, 138, 145, 180, 206, 230, 302], "ζ = 3/4": [66, 94, 104, 149, 177, 199, 203, 233, 284], "ζ = 1": [61, 79, 79, 163, 163, 203, 203, 209, 312]}, "(ζ, ζ, ζ)": {"ζ = 0": [0, 0, 0, 157, 157, 157, 215, 215, 354], "ζ = 1/8*": [33, 33, 49, 155, 155, 158, 214, 214, 350], "ζ = 1/4*": [64, 64, 95, 150, 150, 160, 210, 210, 336], "ζ = 3/8*": [90, 90, 132, 141, 141, 163, 206, 206, 317], "ζ = 1/2": [104, 104, 133, 133, 147, 167, 205, 205, 307]}}, "density_of_states": {"bin_width_cm-1": 20, "percent_of_modes": [0, 1, 2, 10, 9, 8, 8, 12, 14, 4, 18, 3, 2, 1, 3, 4, 2, 1]}, "mean_frequency_cm-1": 165, "mean_frequency_by_element_cm-1": {"K": 133, "O": 230}, "debye_temperature_of_the_mean_frequency_K": 317, "widest_gap_cm-1": 0, "zero_point_energy_meV_per_atom": 30.8, "vibrational_free_energy_meV_per_atom": {"50 K": 30, "100 K": 26, "200 K": 7, "298 K": -23, "600 K": -158, "1000 K": -397}, "vibrational_entropy_J_per_K_mol_atoms": {"50 K": 3.4, "100 K": 11.4, "200 K": 24.8, "298 K": 33.9, "600 K": 50.8, "1000 K": 63.4}, "isochoric_heat_capacity_J_per_K_mol_atoms": {"50 K": 7.2, "100 K": 15.9, "200 K": 21.9, "298 K": 23.5, "600 K": 24.6, "1000 K": 24.8}, "isochoric_specific_heat_at_298_K_J_per_g_K": 0.747, "mean_on_site_force_constant_N_per_m": {"K": 47, "O": 53}, "rms_displacement_along_one_axis_at_298_K_Å": {"K": 0.137, "O": 0.128}, "rms_displacement_along_one_axis_at_0_K_Å": {"K": 0.062, "O": 0.072}}, "measured": ["Measured: heat capacity 74.42 J/(mol K), or 24.81 J/(K·mol of atoms) (298 K).", "Measured: heat capacity 72 J/(mol K) (298 K).", "Measured: heat capacity 77.4 J/(mol K), or 25.8 J/(K·mol of atoms) (298.15 K).", "Measured: standard entropy 94.1 J/(mol K) (cubic, 298.15 K).", "Measured: standard entropy 98.3 J/(mol K) (cubic C1 type, 298 K).", "Measured: standard entropy 98 J/(mol K) (298 K)."], "structure": {"cell": {"a": 6.363}, "sites": [["K", "8c", 0.25, 0.25, 0.25], ["O", "4a", 0, 0, 0]], "relaxed_in": "r²SCAN", "starting_structure": "a measured one from the Crystallography Open Database"}, "ground_state": {"method": "r²SCAN", "program": "dft", "energy_above_hull_meV_per_atom": 0, "magnetic_order": "none"}, "notes_on_the_results": {"notes": ["The zone's boundary is listed only where a wave doubles the cell. The softest mode there has 100% of its kinetic energy on K, and moves the atoms mostly along the wavevector. K moves furthest.", "The spectrum has no gap wider than 6 cm⁻¹."]}, "run_times": {"this_property": ["r²SCAN single point, 6 runs: from 6 s (3 atoms, 8×8×8 k-mesh) to 21 s (6 atoms, 256 k-points) on 4 vCPUs (AMD EPYC), summing to 87 s.", "r²SCAN single point, 17 runs: from 11 s (12 atoms, 128 k-points) to 46 s (24 atoms, 64 k-points) on 16 vCPUs, summing to 5.8 min.", "r²SCAN DFPT permittivity and Born charges with their ground state (3 atoms, 6×6×6 k-mesh, further k-points of its own for the field's response): 6 s on 4 vCPUs (Intel Xeon Platinum 8175M).", "phonopy, phonon spectrum and thermal properties from given force constants (3 atoms): 3 s on 4 vCPUs (AMD EPYC).", "phonopy, phonon density of states from given force constants (3 atoms): 5 s on 4 vCPUs (AMD EPYC).", "phonopy, phonon dispersion from given force constants (3 atoms): 3 s on 4 vCPUs (AMD EPYC).", "Together these used 1.7 vCPU-hours."]}}